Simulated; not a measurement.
{"formula": "Cu3Mn3O8", "space_group": "P4_332", "property": "relaxed structure and formation energy", "method": {"name": "r²SCAN+U (U = 1.7 eV on Mn)", "program": "dft", "known_error": "On oxides and halides with a U in our tests, it missed measured formation enthalpies by 0.03 eV per atom and volumes by 1% on average. Its competing phases and elements may have used any of our builds. Put on one zero, their energies agreed within 0.13 meV per atom in nine of ten, but about one magnetic run in fifty ended in another state."}, "notes": ["A learned potential took the relaxation's first steps, and DFT finished it. No distortion of lower symmetry was looked for, except any that an order of spins or orbitals brings, so the crystal may be unstable against one.", "The hull is built from a list of measured and predicted phases of these elements, in the same method. Most of those were relaxed by a learned potential and then loosely by DFT, which in a few left the potential's cell as it was.", "The energies of the metals with a U, and of O₂, F₂ and Cl₂, each have a shift that is fitted to measured formation enthalpies.", "A label such as Cu1 counts that element's sites, in the structure's order.", "The formation energy is relative to fcc Cu, Mn's fitted energy and O₂'s fitted energy.", "r²SCAN binds monovalent Cu in oxides too weakly against divalent Cu and the metal, by about 0.1 eV for each Cu atom in our test against measurement. So it makes Cu₂O unstable against CuO and Cu, though the real one is stable.", "r²SCAN+U can choose the wrong magnetic order, or give one to a crystal that really has none."], "caution": "Some of these results are doubtful; see the notes after them.", "values": {"formation_energy_eV_per_atom": -1.461, "energy_above_hull_meV_per_atom": 16, "band_gap_eV": 0.1, "gap_is_direct": false, "least_direct_gap_eV": 0.11, "density_g_per_cm3": 5.62, "volume_Å3_per_atom": 10.2, "magnetic_order": "ferrimagnetic", "kind_of_order_is_decided_in_this_method": true, "net_moment_μB_per_formula_unit": 8.0, "dimensions_of_bonding": 3, "is_polar": false, "nearest_neighbours_Å": {"Mn–O": 1.92, "Cu–O": 1.97}, "neighbours": {"Cu1": "6 O at 2.09 Å [CuO₆ octahedron, angles 81 to 101°]", "Cu2": "4 O (3 at 1.97 and 1 at 2.01 Å) [CuO₄ tetrahedron, angles 106 to 112°]", "Mn": "6 O (2 at 1.92, 2 at 1.94 and 2 at 1.97 Å) [MnO₆ octahedron, angles 83 to 97°]", "O1": "3 Mn at 1.97 Å and 1 Cu at 2.01 Å", "O2": "2 Mn at 1.92 and 1.94 Å and 2 Cu at 1.97 and 2.09 Å"}, "shortest_distances_of_other_pairs_Å": {"Mn–Mn": 2.91, "Cu–Mn": 2.95, "Cu–Cu": 3.4}, "lowest_mixture_of_other_formulas": [{"formula": "CuMn4O8", "space_group": "Pmn2_1", "share_of_atoms": 0.464, "formation_energy_eV_per_atom": -1.756, "structure_is_from": "our own calculations"}, {"formula": "CuO", "space_group": "C2/c", "share_of_atoms": 0.357, "formation_energy_eV_per_atom": -0.845, "structure_is_from": "the Materials Project"}, {"formula": "Mn2O3", "space_group": "Pbca", "share_of_atoms": 0.179, "formation_energy_eV_per_atom": -2.018, "structure_is_from": "the Materials Project"}], "energy_above_that_mixture_meV_per_atom": 16}, "structure": {"cell": {"a": 8.297}, "sites": [["Cu", "4a", 0.125, 0.125, 0.125], ["Cu", "8c", 0.5052, 0.5052, 0.5052], ["Mn", "12d", 0.125, 0.6216, 0.6284], ["O", "8c", 0.365, 0.365, 0.365], ["O", "24e", 0.1022, 0.8747, 0.1081]], "relaxed_in": "r²SCAN+U (U = 1.7 eV on Mn)", "before_relaxation": {"source": "a calculated one from the Materials Project", "space_group": "P4_332", "cell": {"a": 8.454}, "sites": [["Cu", "4a", 0.125, 0.125, 0.125], ["Cu", "8c", 0.5071, 0.5071, 0.5071], ["Mn", "12d", 0.125, 0.6206, 0.6294], ["O", "8c", 0.367, 0.367, 0.367], ["O", "24e", 0.1039, 0.8772, 0.1102]]}}, "notes_on_the_results": {"notes": ["Through its 6 O, Cu1 shares edges with 6 Mn, and corners with 6 Cu (Cu–O–Cu 114°). Through its 4 O, Cu2 shares corners with 3 Cu (Cu–O–Cu 114°) and 9 Mn. Through its 6 O, Mn shares edges with 2 Cu and 4 Mn, and corners with 6 Cu.", "Another structure of this formula, one from the Materials Project in space group R-3m, lies 10 meV per atom above the crystal.", "The relaxed crystal is itself among the listed phases, one from the Materials Project, and the Materials Project or the COD lists a sample in its space group.", "In its magnetic order, a distortion strains the crystal by up to 2.3% and shifts atoms by up to 0.10 Å, which is averaged out in the structure that is given. Before that averaging, Cu1 has 6 O (2 at 2.01, 2 at 2.03 and 2 at 2.24 Å); 1/3 of Mn has 6 O (2 at 1.89, 2 at 1.95 and 2 at 1.98 Å) and 2/3 has 6 O at 1.91 to 1.98 Å.", "Occupations of the d shells' natural orbitals, out of 1 for each spin, with U = 1.7 eV on Mn: Mn, majority 0.99 × 3, 0.61, 0.58 and minority 0.28, 0.26, 0.11, 0.10, 0.09.", "The electrons with a U may settle in several states, and this is the lowest that a search found in this cell.", "The band gap is indirect, from Γ to a point near k = (0.13, 0.08, 0.07). At their nearest, the two edges' k-points lie 0.13 Å⁻¹ apart. Both edges of the gap belong to the majority spin. The least direct gap within one spin lies at a point near k = (0.08, 0.07, 0.07). Here k is in the reciprocal axes of the conventional cell.", "The crystal has moments on Cu, which has no U, and in our tests on such compounds so narrow a gap in r²SCAN+U was typically a seventh of HSE06's."]}, "run_times": {"relaxation_and_ground_state": ["The learned potential PET-OMat, first guess at the structure, which DFT may not use (56 atoms): 8 s on 4 vCPUs (Intel Xeon).", "r²SCAN+U single point, 42 runs: from 20 s (56 atoms, 3×3×3 k-mesh, spin-polarised) to 2.2 min (56 atoms, 128 k-points, spin-polarised) on 16 vCPUs (AMD EPYC), summing to 31 min.", "r²SCAN+U search for the lowest filling of the orbitals, 3 runs (56 atoms, 4 k-points, spin-polarised, light settings): 74 to 99 s each on 4 vCPUs (AMD EPYC), summing to 4.2 min.", "r²SCAN+U relaxation, 6 runs (56 atoms, spin-polarised): from 98 s (96 k-points, 2 steps) to 3.4 min (5×5×5 k-mesh, 14 steps) on 16 vCPUs (AMD EPYC), summing to 13 min.", "r²SCAN+U single point with band energies, 2 runs (56 atoms, 5×5×5 k-mesh, spin-polarised): 1.8 min (bands at 15 k-points) and 2.8 min (bands at 46 k-points) on 16 vCPUs (AMD EPYC).", "Together these used 13 vCPU-hours."]}}